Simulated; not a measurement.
{"formula": "TlLaI", "space_group": "R-3m", "property": "orbital make-up of the electronic states", "method": {"name": "r²SCAN+rVV10, with Löwdin's projections of the states", "program": "our DFT code", "known_error": "In our tests on 61 crystals, our DFT code and VASP agreed within 0.05 eV on a centre and 1 point on a share nine times in ten, but another choice of orbitals often changes a share by 10 to 60% of itself, and typically moves a centre by 0.1 eV, or by 0.3 for an early metal's d and 0.7 for a metal's p."}, "notes": ["Our DFT code projects the states on free atoms' orbitals, made orthogonal by Löwdin's method, and our own script averages over energy, so counts and shares are approximate.", "A shell's centre is the mean energy of the middle 80% of its filled states, over all its element's atoms, and its marks are the means around their 10% and 90% points. Its count includes its share of the bonds, so a formally empty shell has one too.", "Energies are from the valence-band top, and states are counted down to −12 eV, or −17 for Tl 6s, Tl 6p, La 5d and I 5p. A shell may have gaps between its marks, so its centre is a mean and needn't be a level. Weight in a distant band can pull a mark far out, and the centre too.", "The shares of the highest filled and the lowest empty state are means over any states that are degenerate with them. Those within 0.3 eV can differ, since a flatter band nearby can outweigh that state.", "The rest of the states lies in shells that aren't named, such as most elements' outer s, or in no orbital, as between the atoms. Most metals' empty p shells aren't projected on, so their neighbours' counts and shares take in part of that weight.", "The d shell of La is wide enough to take in part of the neighbours' states, so its weight in the filled states can be too high.", "The f shell of La is empty in the free atom, so its count is mixed in from other states, and its weight in the filled states depends much on the projection.", "r²SCAN puts the empty f levels of La too low, so their share of the lowest empty states can be too high.", "These states are calculated without spin–orbit coupling, which would split I 5p and Tl 6p.", "The remaining notes are on the crystal's structure and ground state.", "With spin–orbit coupling a gap in r²SCAN+rVV10 is usually too narrow, so it needn't be nearer the real one than the gap without."], "caution": "The crystal's structure or ground state is in some doubt; see the notes after the results.", "values": {"filled_shells": {"Tl 6s": {"electrons_per_atom": 1.2, "centre_eV": -6.69, "lower_mark_eV": -9.0, "upper_mark_eV": -3.9}, "Tl 6p": {"electrons_per_atom": 2.1, "centre_eV": -2.08, "lower_mark_eV": null, "upper_mark_eV": -0.8}, "La 5d": {"electrons_per_atom": 1.9, "centre_eV": null, "lower_mark_eV": null, "upper_mark_eV": -0.6}, "La 4f": {"electrons_per_atom": 0.2, "centre_eV": -1.84, "lower_mark_eV": -4.5, "upper_mark_eV": -0.5}, "I 5p": {"electrons_per_atom": 5.2, "centre_eV": -3.99, "lower_mark_eV": -4.6, "upper_mark_eV": -3.4}}, "shares_within_0.3_eV_of_the_valence_band_top_percent": {"La 5d": 56, "Tl 6p": 23, "La 4f": 10, "I 5p": 7, "Tl 6s": 1, "the rest": 3}, "shares_within_0.3_eV_of_the_conduction_band_bottom_percent": {"La 5d": 81, "La 4f": 7, "Tl 6p": 3, "I 5p": 3, "the rest": 6}, "shares_of_the_highest_filled_state_percent": {"La 5d": 57, "Tl 6p": 18, "La 4f": 13, "I 5p": 10, "Tl 6s": 1, "the rest": 2}, "shares_of_the_lowest_empty_state_percent": {"La 5d": 87, "Tl 6p": 3, "La 4f": 2, "I 5p": 1, "the rest": 6}}, "structure": {"cell": {"a": 4.712, "c": 34.627}, "sites": [["Tl", "6c", 0, 0, 0.1506], ["La", "6c", 0, 0, 0.4362], ["I", "6c", 0, 0, 0.2858]], "relaxed_in": "r²SCAN+rVV10", "starting_structure": "a calculated one from the Alexandria database"}, "ground_state": {"method": "r²SCAN+rVV10", "program": "our DFT code", "energy_above_hull_meV_per_atom": 0, "magnetic_order": "none"}, "notes_on_the_results": {"notes": ["Part of La 5d lies far down, among the s bands, which pull its lower mark down to −8.5 eV, and can pull its centre too, which comes out at −2.68 eV, so neither is given as a value.", "Part of Tl 6p lies far down, among the s bands, which pull its lower mark down to −6.9 eV, so that isn't given as a value.", "The remaining notes are on the crystal's structure and ground state.", "In r²SCAN+rVV10, a gap as narrow as this crystal's is often half the real one, or less."]}, "run_times": {"this_property": ["Our DFT code, r²SCAN+rVV10 single point with density of states (6 atoms, 7×7×7 k-mesh, 14×14×14 k-mesh for the density of states): 40 s on 16 vCPUs (Intel Xeon)."]}}